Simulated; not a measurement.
{"formula": "RbH5P2O8", "space_group": "C2/c", "property": "refractive index and optical absorption", "method": {"name": "r²SCAN by independent particles, moved to HSE06's gap, without excitons, local fields, phonons or spin–orbit coupling", "program": "dft", "known_error": "In our tests on 54 crystals with direct gaps over 1.2 eV, it missed the refractive index measured below the gap by 3% on average, while Abbe numbers were about a quarter too high, and absorption near the edge was often only half the measured."}, "notes": ["The onsets share the error of HSE06's gap. In our tests on 19 crystals other than halides to which it gave over 6 eV, HSE06 missed the measured gap, mostly an edge of absorption, by 0.65 eV on average, and was usually too narrow.", "The remaining notes are on the crystal's structure and ground state.", "The gap in r²SCAN is typically 20 to 30% too narrow, by our tests."], "structure": {"cell": {"a": 10.263, "b": 7.778, "c": 9.578, "beta": 102.03}, "sites": [["Rb", "4a", 0, 0, 0], ["H", "4e", 0, 0.304, 0.25], ["H", "8f", 0.1574, 0.4599, 0.4804], ["H", "8f", 0.181, 0.2619, 0.8209], ["P", "8f", 0.1822, 0.4469, 0.1981], ["O", "8f", 0.0819, 0.2994, 0.1777], ["O", "8f", 0.1497, 0.4153, 0.5766], ["O", "8f", 0.179, 0.1311, 0.8136], ["O", "8f", 0.1897, 0.4573, 0.8368]], "relaxed_in": "r²SCAN", "starting_structure": "a calculated one from the Materials Project"}, "values": {"refractive_index_at_long_wavelengths": 1.5, "electronic_permittivity": 2.25, "refractive_index_at_589_nm": 1.51, "refractive_index_at_589_nm_by_polarisation": {"at 39° from a": 1.47, "along b": 1.52, "at 27° from c": 1.53}, "birefringence_at_long_wavelengths": 0.055, "birefringence_at_589_nm": 0.056, "abbe_number": 89, "onset_of_direct_absorption_at_1_per_μm_eV": 8.55, "onset_above_band_gap_eV": 0.93, "onset_of_direct_absorption_at_10_per_μm_eV": 9.3, "direct_absorption_at_589_nm_per_μm": 0, "efficiency_of_an_ideal_solar_cell_0.5_μm_thick_by_direct_absorption_percent": 0.0}, "ground_state": {"method": "r²SCAN", "program": "dft", "energy_above_hull_meV_per_atom": 0, "magnetic_order": "none"}, "notes_on_the_results": {"notes": ["Every transition is moved up by 1.13 eV, which makes the least direct gap 7.62 eV, as in HSE06. That is also its band gap.", "The transition across r²SCAN's least direct gap, at Γ, is forbidden or nearly so: its Kane energy 2|p|²/m is under 0.01 eV. The first transition at that point whose mean Kane energy is 1 eV or more lies 1.33 eV higher.", "Direct absorption that is under 1 per μm, but can still matter in a thick piece, begins at the least direct gap of 7.62 eV.", "Some polarisation reaches 1 per μm at 8.15 eV, and at 8.81 eV all of them do, a spread of 0.66 eV. The first polarisation lies at 25° from a and the last at 26° from c, 79° apart.", "Up to 15 eV, the mean ε₂, smoothed, has a peak of 2.4 at 11.9 eV."]}, "run_times": {"this_property": ["HSE06 single point with band energies (32 atoms, 16 k-points, bands at 4 k-points): 25 s on 16 vCPUs (AMD EPYC).", "r²SCAN single point with independent-particle optics, 2 runs (32 atoms, 48 k-points): 11 s (1 k-point for the optics, 61 empty bands) and 1.9 min (91 empty bands) on 16 vCPUs (AMD EPYC).", "Together these used 39 vCPU-minutes."]}}